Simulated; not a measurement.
{"formula": "MnSn2(BO3)2", "space_group": "C2/m", "property": "Bader charges", "method": {"name": "r²SCAN+U+rVV10 (U = 1.7 eV on Mn), with Bader's analysis of the density", "program": "our DFT code", "known_error": "In our tests on over 100 crystals, our DFT code's and VASP's mean charges of an element differed by 0.01 e in the median, and by about 0.3 e at most, in perchlorates, where our DFT code's match a calculation with all the electrons."}, "notes": ["A Bader charge is not an oxidation state: in a salt it's usually smaller, and in an alloy it also counts how the atoms share the space.", "Our own script averages the atoms' charges, and gives any maximum of the density on a bond between two like atoms of a non-metal or metalloid to those atoms.", "The values leave out spin–orbit coupling.", "The remaining notes are on the crystal's structure and ground state.", "In our tests on oxides of divalent Mn or Ni, the gap in r²SCAN with a U was mostly too narrow, by up to 1.8 eV.", "r²SCAN+U+rVV10 can choose the wrong magnetic order, or give one to a crystal that really has none."], "caution": "The crystal's structure or ground state is in some doubt; see the notes after the results.", "values": {"mean_charges_e": {"Mn": 1.6, "Sn": 1.41, "B": 2.39, "O": -1.53}, "mean_basin_volumes_Å3": {"Mn": 10.1, "Sn": 23.0, "B": 1.6, "O": 14.2}}, "structure": {"cell": {"a": 8.235, "b": 5.677, "c": 6.223, "beta": 96.29}, "sites": [["Mn", "2a", 0, 0, 0], ["Sn", "4i", 0.2966, 0, 0.6755], ["B", "4i", 0.4001, 0, 0.156], ["O", "4i", 0.2617, 0, 0.0133], ["O", "8j", -0.0186, 0.2952, 0.2271]], "relaxed_in": "r²SCAN+U+rVV10 (U = 1.7 eV on Mn)", "starting_structure": "a calculated one from the Alexandria database"}, "ground_state": {"method": "r²SCAN+U+rVV10", "program": "our DFT code", "energy_above_hull_meV_per_atom": 156, "magnetic_order": "antiferromagnetic"}, "notes_on_the_results": {"notes": ["The remaining notes are on the crystal's structure and ground state.", "The crystal's relaxation moved far from the starting structure."]}, "run_times": {"this_property": ["Our DFT code, r²SCAN+U+rVV10 single point with Bader charges (22 atoms, 144 k-points, spin-polarised): 48 s on 16 vCPUs (AMD EPYC)."]}}